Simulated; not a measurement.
{"formula": "K4PbF6", "space_group": "R-3c", "property": "Raman spectrum", "method": {"name": "harmonic modes at Γ, from force constants, Born charges and Raman tensors by perturbation theory in r²SCAN, with Placzek's formula for a powder's areas at 532 nm and 300 K, off resonance", "program": "The DFT code, with our own scripts for the modes, their symmetries and their areas", "known_error": "In our tests on 40 insulators, half of 110 measured Raman lines were met within 1.4%, and nine in ten within 7%; the line of largest area was the one that is measured strongest in 8 of 10 crystals (whose spectra we took from memory), and no efficiency was set against a measured one."}, "notes": ["Strongest means of largest area. Widths aren't calculated, and a narrow line may stand taller.", "Only a few kinds of bond are examined in naming a mode's motion, so it may also stretch others.", "Wavevectors q are in the reciprocal axes of the conventional cell.", "The vibrations are calculated without spin–orbit coupling, which can shift them with such heavy atoms.", "The remaining notes are on the crystal's structure and ground state.", "Without spin–orbit coupling, the gap in r²SCAN of a halide of Tl or Pb is typically about 10% too narrow.", "With spin–orbit coupling a gap in r²SCAN is usually too narrow, so it needn't be nearer the real one than the gap without."], "caution": "Some of these results are doubtful; see the notes after them.", "values": {"lines_allowed_by_symmetry": 14, "strongest_line_cm-1": 365, "strongest_line_percent_of_area": 25, "strongest_line_efficiency_1e-9_per_cm_per_sr": 8.9, "total_efficiency_1e-9_per_cm_per_sr": 35, "lines": [{"frequency_cm-1": 42, "symmetry": "Eg", "area_percent_of_strongest": null, "kinetic_energy_and_motion": "K 55%, F 45%"}, {"frequency_cm-1": 84, "symmetry": "A1g", "area_percent_of_strongest": 6, "kinetic_energy_and_motion": "F 56%, K 44%; stretches K–F"}, {"frequency_cm-1": 88, "symmetry": "Eg", "area_percent_of_strongest": 11, "kinetic_energy_and_motion": "K 60%, F 40%"}, {"frequency_cm-1": 110, "symmetry": "Eg", "area_percent_of_strongest": 70, "kinetic_energy_and_motion": "K 82%, F 18%; stretches K–F"}, {"frequency_cm-1": 117, "symmetry": "A1g", "area_percent_of_strongest": 28, "kinetic_energy_and_motion": "K 56%, F 44%"}, {"frequency_cm-1": 126, "symmetry": "Eg", "area_percent_of_strongest": 17, "kinetic_energy_and_motion": "F 62%, K 38%; stretches K–F"}, {"frequency_cm-1": 131, "symmetry": "Eg", "area_percent_of_strongest": 11, "kinetic_energy_and_motion": "K 68%, F 32%; stretches K–F"}, {"frequency_cm-1": 143, "symmetry": "Eg", "area_percent_of_strongest": 15, "kinetic_energy_and_motion": "F 79%, K 21%"}, {"frequency_cm-1": 170, "symmetry": "Eg", "area_percent_of_strongest": 4, "kinetic_energy_and_motion": "K 58%, F 42%; stretches K–F"}, {"frequency_cm-1": 179, "symmetry": "Eg", "area_percent_of_strongest": 28, "kinetic_energy_and_motion": "F 84%, K 16%"}, {"frequency_cm-1": 198, "symmetry": "A1g", "area_percent_of_strongest": 22, "kinetic_energy_and_motion": "F 100%; stretches K–F"}, {"frequency_cm-1": 293, "symmetry": "Eg", "area_percent_of_strongest": 49, "kinetic_energy_and_motion": "F 100%"}, {"frequency_cm-1": 312, "symmetry": "Eg", "area_percent_of_strongest": 32, "kinetic_energy_and_motion": "F 98%"}, {"frequency_cm-1": 365, "symmetry": "A1g", "area_percent_of_strongest": 100, "kinetic_energy_and_motion": "F 100%"}], "optical_modes_by_where_symmetry_allows_them": {"Raman": "4A1g + 10Eg", "infrared": "6A2u + 11Eu", "neither Raman nor infrared": "5A1u + 6A2g"}, "mean_electronic_permittivity": 2.2}, "structure": {"cell": {"a": 10.589, "c": 13.118}, "sites": [["K", "6a", 0, 0, 0.25], ["K", "18e", 0.3578, 0, 0.25], ["Pb", "6b", 0, 0, 0], ["F", "36f", 0.0301, 0.1955, 0.3897]], "relaxed_in": "r²SCAN", "starting_structure": "a calculated one from the Materials Cloud three-dimensional crystals database, as copied in the data set Massive Atomic Diversity"}, "ground_state": {"method": "r²SCAN", "program": "dft", "energy_above_hull_meV_per_atom": 57, "magnetic_order": "none"}, "notes_on_the_results": {"notes": ["Its lines under 50 cm⁻¹ aren't counted among the strongest, in the shares or in the efficiencies. They lie close to the laser's own line, and their areas go nearly as the inverse square of an unsure frequency. As calculated, and in percent of the strongest line above 50 cm⁻¹, the area is 16 at 42 cm⁻¹.", "The line at 110 cm⁻¹ is 70% as strong as the strongest, so the calculation's error could make them change places.", "In the vibration at 365 cm⁻¹, with the largest move of an atom taken as 0.1 Å, the first-order changes of length include −0.02 to +0.10 Å for K–F (2.64 to 3.13 Å long, and changing most at 2.64).", "For the three strongest lines above 50 cm⁻¹, the sites with at least 15% of the kinetic energy are: F (100%) in the A1g line at 365 cm⁻¹; K2 (82%) and F (18%) in the Eg line at 110 cm⁻¹; F (100%) in the Eg line at 293 cm⁻¹. An element's sites are numbered in the structure's order.", "The lowest frequency is too near zero to tell whether the crystal would distort, since for such a vibration a real one under 28 cm⁻¹ can't be told from an imaginary one.", "An imaginary mode, A2u at 7i cm⁻¹, isn't Raman-active, and so isn't among the lines.", "Its harmonic spectrum, by frozen waves, leaves it unsettled whether any mode is imaginary. The lowest came out at 9i cm⁻¹ at q = (0, 0, 3/4)."]}, "run_times": {"this_property": ["r²SCAN DFPT Γ-point phonons, permittivity and Born charges with their ground state (22 atoms, 3×3×3 k-mesh, further k-points of its own for the field's response): 37 s on 16 vCPUs (AMD EPYC).", "r²SCAN DFPT Raman tensors and χ⁽²⁾ with their ground state (22 atoms, 2×2×2 k-mesh, 3×3×3 k-mesh for the density and further k-points of its own for the field's response): 2.0 min on 16 vCPUs (Intel Xeon).", "Together these used 43 vCPU-minutes."]}}